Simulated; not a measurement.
{"formula": "CuSbS3", "space_group": "R-3", "property": "point defect", "of": {"defect": "interstitial H"}, "method": {"name": "DD-RSH-CAM supercell at one k-point, with the atoms held where r²SCAN+rVV10 left them after a search in PBEsol, and corrected for its size", "program": "VASP 6.6.1, with our DFT code for the band gap and the permittivities, and pydefect 0.10.1 for the correction", "known_error": "Hydrogen's levels were 0.13 eV from measured ones on average in eight semiconductors."}, "notes": ["Those differ slightly, which adds to the error of any difference between the runs, and can by itself fail a check.", "Charges from +1 to −1 were calculated, in a supercell of 60 atoms whose images lie 11.3 Å apart. There, at one mean-value k-point, away from Γ, VASP relaxed eleven defect structures with PBEsol, and then, with r²SCAN+rVV10, the best at each charge that the defect held. A relaxation stops, often at its first step in the second functional, once it is predicted to gain under 4 meV more in the first or 8 meV in the second, and that gain is counted. One that runs out of steps may have up to 50 meV left. The size correction (after Kumagai and Oba) uses a static permittivity of 7.3 to 18.4 by axis, from our DFT code's perturbation theory with r²SCAN. That functional gives this crystal a direct gap of only 0.34 eV, so the permittivity is a rough one, from a coarse k-mesh that avoids the points of high symmetry.", "Only its likeliest places were calculated, so a lower one may have been missed. Only the nearest neighbours are listed, so longer bonds may be left out.", "The remaining notes are on the crystal's structure and ground state.", "r²SCAN+rVV10 puts Cu's and Ag's filled d levels too high, so such a compound's gap is typically 0.6 to 1.1 eV too narrow, and can close."], "caution": "Some of these results are doubtful; see the notes after them.", "values": {"host_band_gap_eV": 1.11, "stable_charges": [1, 0], "further_charges_may_be_stable": true, "transition_levels": [{"charges": "+1/0", "above_valence_band_eV": null, "below_conduction_band_eV": null}]}, "structure": {"cell": {"a": 6.282, "c": 18.16}, "sites": [["Cu", "6c", 0, 0, 0.0752], ["Sb", "6c", 0, 0, 0.3345], ["S", "18f", 0.0033, 0.3522, 0.9168]], "relaxed_in": "r²SCAN+rVV10", "starting_structure": "a calculated one from the Alexandria database"}, "ground_state": {"method": "r²SCAN+rVV10", "program": "our DFT code", "energy_above_hull_meV_per_atom": 38, "magnetic_order": "none"}, "notes_on_the_results": {"notes": ["VASP then ran DD-RSH-CAM on two of the defect's structures and on the perfect cell, with the atoms held. Those are the states that were stable in r²SCAN or might become so, and the hybrid hasn't tested any other charge. The valence-band top is the perfect cell's highest level, moved by r²SCAN's step from its k-point to the true top, and the gap of 1.1 eV is DD-RSH-CAM's by our DFT code. These values leave out spin–orbit coupling, which narrows the ground state's gap by 0.02 eV. DD-RSH-CAM's share of exact exchange falls from 100% at short range to 8% at long range, which is the inverse of the crystal's electronic permittivity, and is half way between at 0.4 Å. In our tests DD-RSH-CAM gives Cu₂O its measured gap, but makes those of CuCl, CuBr and CuI 0.5 to 0.8 eV too wide.", "As the Fermi level rises through the gap, the defect's charge goes from +1 to 0. (+1/0) isn't settled: at a charge of 0, not every starting structure settled in the search for a distortion that traps its electron. It isn't known whether the defect can turn negative.", "Counting from the valence-band top, the study from r²SCAN+rVV10's energies, in HSE06's gap of 0.9 eV, has (+1/0) not settled.", "At a charge of +1, it has 1 S at 1.35 Å.", "In DD-RSH-CAM some of the charge is in a band at a charge of 0, so that state is left out.", "These further numbers aren't settled. A state at a charge of 0 isn't counted, since some of the charge is in a band. If it is counted, then by DD-RSH-CAM's own states, at +1 and 0, (+1/0) lies 0.12 eV inside the conduction band. The energy of so spread an electron depends on the cell. At its one k-point, the perfect crystal's lowest empty level lies 0.23 eV above the conduction-band bottom, and the electron gains up to 0.15 eV by exchange with itself."]}, "run_times": {"this_property": ["Our DFT code, r²SCAN DFPT permittivity and Born charges with their ground state (10 atoms, 200 k-points, further k-points of its own for the field's response): 9 s on one H100 GPU.", "Our DFT code, RPA@r²SCAN dielectric matrix at one q-point with its ground state (10 atoms, 4 k-points, 863 empty bands, 150 eV screening cutoff): 12 s on 16 vCPUs (Intel Xeon).", "Our DFT code, DD-RSH-CAM single point (10 atoms, 81 k-points): 43 s on 16 vCPUs (AMD EPYC).", "Our DFT code, DD-RSH-CAM's screened stand-in single point with band energies (10 atoms, 81 k-points, bands at 2 k-points): 66 s on 16 vCPUs (AMD EPYC).", "Our DFT code, r²SCAN single point, 2 runs (10 atoms): 8 s (4×4×4 k-mesh) and 12 s (200 k-points) on 4 vCPUs (AMD EPYC).", "Our DFT code, r²SCAN single point with band energies (10 atoms, 100 k-points, bands at 112 k-points): 9 s on 16 vCPUs (AMD EPYC).", "Our DFT code, r²SCAN single point with band energies (10 atoms, 100 k-points, bands at 13 k-points): 15 s on 4 vCPUs (AMD EPYC).", "Our DFT code, HSE06 single point with band energies (10 atoms, 81 k-points, bands at 2 k-points): 77 s on 16 vCPUs (AMD EPYC).", "Our DFT code, HSE06 single point (10 atoms, 81 k-points): 57 s on 16 vCPUs (AMD EPYC).", "Our DFT code, r²SCAN single point with band energies (10 atoms, 98 k-points, bands at 4 k-points): 6 s on 4 vCPUs (AMD EPYC).", "Our DFT code, r²SCAN DFPT permittivity and Born charges with their ground state (10 atoms, 50 k-points): 2.4 min on 16 vCPUs (AMD EPYC).", "Our DFT code, r²SCAN DFPT Γ-point phonons with their ground state (10 atoms, 50 k-points): 8.3 min on 16 vCPUs (AMD EPYC).", "pydefect, finite-size charge corrections, 12 runs: 2 to 3 s each on 4 vCPUs (AMD EPYC), summing to 27 s.", "Its runs, timed or not, include those on the perfect crystal, and the semilocal search for the defect's structures."]}}